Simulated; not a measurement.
{"title": "A matched pair for the selective deposition of Ru: RuCp₂, with aniline as the inhibitor, on Ru(0001) and on SiO₂", "precursor": "RuCp₂ [bis(cyclopentadienyl)ruthenium]", "inhibitor": "aniline", "co-reactant": "H₂ [hydrogen]", "series": ["Selective deposition: each precursor, after aniline, on two surfaces. The first is bare Ru(0001), and the second is amorphous SiO₂ with 4.1 OH per nm²", "Selective deposition: RuCp₂ [bis(cyclopentadienyl)ruthenium], after each inhibitor, on two surfaces. The first is bare Ru(0001), and the second is amorphous SiO₂ with 4.1 OH per nm²"], "method": "Plane-wave PAW DFT, on periodic slabs. Learned potentials quenched any glass and proposed the poses and paths, and r²SCAN+rVV10 refined the lowest, so it gives the structures, bond lengths and charges. The other functionals' energies are single points on those structures, with hybrids only where the slab has a gap. A lower pose or path may exist, and only a few sorts of first reaction were searched. On a layer those were up to three sorts at what is left of the surface, and one attack on the inhibitor.", "known_errors": "Such calculations failed our test of whether they predict a measured selectivity. A kinetic rule, which we fixed beforehand, turned their energies into a call of growth on one surface, on the other, or with no selectivity. It was right for 22 of 50 published cases (44%), where always saying “no selectivity” is right for 25. Of the 25 selective cases it got 6 and had 3 backwards, and it called 9 of the other 25 selective. Where all the functionals agreed it was right for 19 of 38. On 24 further cases it got 11, as does that same guess. This tests the slabs, the energies and that rule together, and says nothing of any one energy's accuracy. The simpler comparisons of rates that are given here weren't tested themselves, and neither they nor the methods' agreement should be read as a forecast of whether or where a film grows. Each surface is one small, ideal patch, which is taken to stay as it is. A rate is that of the most reactive site that was found, however scarce, so a face with few such sites can seem as reactive as one with many. Steps, grain boundaries, dirt, later reactions, the precursor's decomposition in the gas and the growth of nuclei are left out, so a ratio of first steps' rates isn't a film's selectivity. This method's transition states missed our check against measurements: r²SCAN+rVV10 put 18 of 19, mostly of small molecules on silicon and metals, lower against the gas than experiments do, and was off by 0.38 eV on average (76% of their mean size, or 3.7 decades in a rate at 250 °C), and rev-vdW-DF2 by 0.30 eV (59%). A second check judged r²SCAN+rVV10's mean errors by pass marks that we fixed beforehand. Its measurements are mostly of small molecules, and its desorptions mostly of weakly bound ones, near 200 K. The 55 free-energy barriers to desorption from metals were 22% off, mostly too high, which passes, but is no better than guessing one value for all (rev-vdW-DF2 was 30% off, mostly too low, and misses). Without Au and Ag r²SCAN+rVV10's error is 32%, which would miss. The 31 on bare oxides and graphite were 18% off, which passes (rev-vdW-DF2 was 29% off, and misses). The 20 prefactors of desorption were 1.5 decades off, mostly too high, which only just passes, but is no better than guessing one value for all. The 16 free-energy barriers to a first reaction on metals were 26% off, mostly too low, which misses (rev-vdW-DF2 was 26% off, mostly too low, and misses). The 14 free-energy barriers to a layer's decomposition on metals were 51% off, mostly too high, which misses, and is no better than guessing one value for all (rev-vdW-DF2 was 50% off, and misses). The worst was four times too high, in a perfect layer that left its fragments no free site, and 3 more layers gave no value. The 10 chances that a precursor reacts at a collision were 4.2 decades off, too high in 8, which misses, and is no better than guessing one value for all (rev-vdW-DF2 was 4.0 decades off, too high in 8, and misses). About half of those references are our estimates from the dose that saturates a face, whereas the calculation is for its best site. The 12 chances that H₂ or CH₄ reacts at a collision with a metal were 1.6 decades off, too high in 12, which passes (rev-vdW-DF2 was 1.0 decades off, too high in 10, and passes). The 43 full layers' densities were 27% off, which misses. On metals the outcome was right for 42 of 43 molecules that react on heating, and 18 of 27 that leave whole, which misses. Another 5 of its slowest cases hadn't ended. No rate was checked for a precursor of Mo, Ru or Hf, on a native oxide, or for any precursor on a layer. The SiO₂ slab isn't in its lowest form. The values here count from the slab as it was prepared, unless they say otherwise.", "definitions": "Energies are electronic ones, in eV, with no zero-point term. A binding energy, a top and a reaction energy count from the surface and the molecule apart, and are negative where they lie lower. A reaction's top is its highest saddle, or what stands in for one, and its products may lie higher still. Its barrier is that top above the whole molecule's bound state, as it's given. No barrier was searched between that state and the gas or a path's start, so the desorption barrier is taken as the binding's size. A reaction's values are those of the site where its path was followed, and its product may lie lower at another. A table of the fastest reaction's rates takes each method's own fastest at each temperature. But on a layer each reaction's way in from the gas was followed too, and gives the top where it's the harder step. A layer's loss counts from the intact layer, with any co-reactant apart. It's that of one of the better-held molecules, so a weaker one may go sooner, and the last ones later. A method that has no value for it is given r²SCAN+rVV10's in the fates. Those and the uptakes are a freshly dosed layer's, before any co-reactant. A star marks what is bound to the surface, and ·H a molecule or ligand that has taken up a hydrogen.", "rates": {"about": "Rates are by transition-state theory, from each named method's energies on r²SCAN+rVV10's structures, with a value for each temperature. The spread is the range of the methods' logarithms. rev-vdW-DF2 and optB88-vdW are close kin, so their agreement shows little. Gases are ideal, with their translation, rigid rotation, symmetry number and spin. Calculated vibrations are r²SCAN+rVV10's harmonic ones, of the whole molecule and of the surface's light atoms that it engages. A small imaginary one counts as real, and any under 50 cm⁻¹ is raised to that. Estimated vibrations come from a rule of ours, which turns a gas's rigid motions into soft vibrations and is fitted to calculated ones, so their prefactors are only typical ones. On 919 calculated states, most of them outside that fit, it misses the free energy's thermal part by 12% on average (about 13-fold in a rate at 280 °C), and by far more with bulky ligands, so it's shifted to match a like calculated state where there is one. For a bulky precursor that is bonded or reacting on an insulator's layer, that shift instead comes from fits of ours to how tightly its structure is held, made on about 4,000 calculated states. With each face left out in turn, they miss those states' thermal part by 5% on average (about threefold in a rate at 250 °C). They're less sure in the most crowded states, and at a top that is no saddle. On a conductor's layer the same fits are used, and are less sure, since they were made on insulators. They're corrected there by half of their mean miss on the clean face, for that precursor or else for others. Every site is taken to cover 0.2 nm², to match the calculated one, to ignore its neighbours and to trap each molecule that strikes it while it's empty. Desorption follows from that by detailed balance. “At once” marks a constant over kT/h, about 10¹³ s⁻¹, where this theory fails and no spread is given. A reaction's rate is how fast an unreacted site is converted for good, if that were its only reaction. A product can fall back until its by-product leaves, or until a further step uses it up, which is assumed to take a second. Only the time that a site spends unreacted is counted, so a rate can exceed that step's. A layer's group that leaves as a molecule counts as lost only once it's in the gas. An H atom that splits off an arriving molecule on a metal is assumed not to return. The rate includes the wait for a molecule, so it can't exceed the collisions, and methods that all reach that limit may still differ on the barrier. Tunnelling, other conformers and a weakly bound molecule's free gliding are left out, so the spread isn't the whole error. These are single steps on an ideal face, and not rates of growth.", "celsius": [150, 250, 350], "pressures_Pa": {"precursor": 10, "inhibitor": 100, "co-reactant": 100}}, "surfaces": {"Ru(0001)": {"is": "bare Ru(0001)", "work_function_eV": {"r²SCAN+rVV10": 5.15}}, "SiO₂": {"is": "amorphous SiO₂ with 4.1 OH per nm²", "note": "This is one patch of 1.5 nm² of one glass, whose sites differ from each other and from other patches'. It has strained small rings, and hollows about 5 Å deep.", "slab's_band_edges_from_the_vacuum_eV": {"r²SCAN+rVV10": {"highest_filled": -8.15, "lowest_empty": -1.93}, "HSE06-D3(BJ)": {"highest_filled": -9.09, "lowest_empty": -1.75}}}}, "precursor_on_the_clean_surfaces": {"Ru(0001)": {"cell": "1.01 nm², 64 atoms before the gas, 3×3 k-points and 510 eV", "doubts": ["Some of these results are doubtful; see the notes after them."], "whole_molecule": {"shortest_distances_Å": {"its Ru to the face's Ru": 2.47, "its C to the face's Ru": 2.13}, "its_most_stretched_bond": "Ru–C, by 111%", "bader_charge_of_the_bound_molecule_e": -0.47, "binding_energy_eV": {"r²SCAN+rVV10": -2.71, "rev-vdW-DF2": -2.33, "optB88-vdW": -2.21, "spread": "0.50 eV (18%)"}, "vibrations": "calculated"}, "fastest_reaction_by_r²SCAN+rVV10_at_250_C": {"equation": "RuCp₂ → C₁₀H₉Ru* + H*, by C–H scission", "doubts": ["Some of these results are doubtful; see the notes after them."], "sort": "scission of one of its C–H bonds", "lengths_at_its_top_Å": {"C–H, parting": 1.55}, "bader_charge_of_the_gas's_atoms_at_its_end_e": -0.76, "vibrations": "calculated", "log10_prefactor_per_second_at_250_C": 12.5, "notes_on_the_results": {"doubts": ["By r²SCAN+rVV10 at 250 °C its H could return within a second, so its rate holds only if that H is carried off."]}}, "log10_rate_of_the_fastest_reaction_per_site_per_second": {"r²SCAN+rVV10": [4.2, 4.2, 4.1], "rev-vdW-DF2": [4.2, 4.2, 4.1], "optB88-vdW": [4.2, 4.2, 4.1], "spread": [0.0, 0.0, 0.0]}, "notes_on_the_results": {"doubts": ["The bound molecule comes within 2.9 Å of its periodic image, so its energy includes that contact.", "The bound molecule has a bond far longer than in the gas (Ru–C, by 111%), so it's only loosely called whole. Its binding, and the barriers that count from it, are those of a molecule that has already opened or partly come apart."]}}}, "inhibitor_on_the_clean_surfaces": {"Ru(0001)": {"cell": "1.01 nm², 64 atoms before the gas, 3×3 k-points and 510 eV", "whole_molecule": {"shortest_distances_Å": {"its C to the face's Ru": 2.15, "its N to the face's Ru": 2.21}, "its_most_stretched_bond": "C–C, by 4%", "bader_charge_of_the_bound_molecule_e": -0.29, "binding_energy_eV": {"r²SCAN+rVV10": -3.48, "rev-vdW-DF2": -3.03, "optB88-vdW": -2.75, "spread": "0.73 eV (21%)"}, "vibrations": "calculated", "desorption": {"log10_prefactor_per_second_at_250_C": 19.0, "log10_rate_constant_per_second": {"r²SCAN+rVV10": [-22.2, -14.3, -8.9], "rev-vdW-DF2": [-16.8, -10.0, -5.3], "optB88-vdW": [-13.5, -7.2, -3.0], "spread": [8.7, 7.1, 5.9]}}}, "fastest_reaction_by_r²SCAN+rVV10_at_250_C": {"equation": "aniline → NHPh* + H*, by N–H scission", "doubts": ["Some of these results are doubtful; see the notes after them."], "sort": "scission of its N–H bond", "lengths_at_its_top_Å": {"N–H, parting": 1.45}, "bader_charge_of_the_gas's_atoms_at_its_end_e": -1.01, "barrier_eV": {"r²SCAN+rVV10": 0.95, "rev-vdW-DF2": 0.91, "optB88-vdW": 0.94, "spread": "0.04 eV (4%)"}, "reaction_energy_eV": {"r²SCAN+rVV10": -3.47, "rev-vdW-DF2": -3.03, "optB88-vdW": -2.73, "spread": "0.74 eV (21%)"}, "vibrations": "calculated and estimated", "log10_prefactor_per_second_at_250_C": 13.3, "notes_on_the_results": {"doubts": ["By r²SCAN+rVV10 at 250 °C its H could return within a second, so its rate holds only if that H is carried off.", "Its reaction energy is that of a lower form of the product, to which no way was calculated."]}}, "log10_rate_of_the_fastest_reaction_per_site_per_second": {"r²SCAN+rVV10": [4.1, 5.3, 5.3], "rev-vdW-DF2": [4.6, 5.3, 5.3], "optB88-vdW": [4.2, 5.3, 5.3], "spread": [0.5, 0.0, 0.0]}, "other_reactions": [{"equation": "aniline → C₆H₆N* + H*, by C–H scission", "r²SCAN+rVV10": {"reaction_energy_eV": -3.14}}]}, "SiO₂": {"cell": "1.45 nm², 101 atoms before the gas, 1×1 k-points and 540 eV", "whole_molecule": {"shortest_distances_Å": {"its N to the face's H": 1.73}, "bader_charge_of_the_bound_molecule_e": 0.11, "binding_energy_eV": {"r²SCAN+rVV10": -1.13, "rev-vdW-DF2": -1.03, "optB88-vdW": -1.3, "HSE06-D3(BJ)": -1.16, "ωB97M-V": -1.17, "spread": "0.27 eV (24%)"}, "vibrations": "calculated", "desorption": {"log10_prefactor_per_second_at_250_C": 17.4, "log10_rate_constant_per_second": {"r²SCAN+rVV10": [5.1, 7.5, 9.0], "rev-vdW-DF2": [6.3, 8.5, 9.9], "optB88-vdW": [3.1, 5.8, 7.7], "HSE06-D3(BJ)": [4.7, 7.2, 8.8], "ωB97M-V": [4.7, 7.1, 8.7], "spread": [3.2, 2.7, 2.2]}}}, "fastest_reaction_by_r²SCAN+rVV10_at_250_C": {"equation": "OH* + aniline → NHPh* + H₂O", "doubts": ["Some of these results are doubtful; see the notes after them."], "sort": "condensation of its N–H with the face's O–H group", "lengths_at_its_top_Å": {"N–H, parting": 1.34, "O–H, parting": 1.34, "Si–N, forming": 1.85, "H–O, forming": 1.18}, "barrier_eV": {"r²SCAN+rVV10": 1.66, "rev-vdW-DF2": 1.54, "optB88-vdW": 1.68, "HSE06-D3(BJ)": 1.67, "ωB97M-V": 1.8, "spread": "0.26 eV (16%)"}, "desorption_barrier_of_the_by_product_eV": {"r²SCAN+rVV10": 0.5, "rev-vdW-DF2": 0.38, "optB88-vdW": 0.46, "HSE06-D3(BJ)": 0.39, "ωB97M-V": 0.47, "spread": "0.12 eV (24%)"}, "vibrations": "calculated", "log10_prefactor_per_second_at_250_C": 11.8, "notes_on_the_results": {"doubts": ["An approximate top stands in for its transition state, so its rate is rough.", "Its top is a saddle that a separate search of ours found, and wasn't converged again here."]}}, "log10_rate_of_the_fastest_reaction_per_site_per_second": {"r²SCAN+rVV10": [-6.4, -4.9, -4.1], "rev-vdW-DF2": [-5.8, -4.7, -4.0], "optB88-vdW": [-6.5, -3.6, -3.0], "HSE06-D3(BJ)": [-6.5, -4.7, -4.0], "ωB97M-V": [-8.1, -5.9, -5.0], "spread": [2.3, 2.3, 2.0]}, "other_reactions": [{"equation": "aniline → NHPh* + H*, by N–H scission, opening one of the face's Si–O bonds", "r²SCAN+rVV10": {"reaction_energy_eV": -0.46}, "notes_on_the_results": {"doubts": ["At 250 °C its product mostly falls back."]}}]}}, "inhibitor_layers": {"Ru(0001)": {"form": "a layer of C₆H₆N from aniline, held by N–Ru and C–Ru bonds (aniline → C₆H₆N* + ½ H₂)", "molecules_in_the_cell": 3, "molecules_per_nm2": 1.9, "height_Å": 2.6, "bonds_to_the_face": {"N–Ru": {"for_each_molecule": 1.0, "mean_Å": 2.14}, "C–Ru": {"for_each_molecule": 4.7, "mean_Å": 2.28}}, "share_of_the_face_hidden_from_above": 0.74, "widest_opening_from_above_Å": 3.6, "widest_opening_with_one_missing_Å": 6.8, "energy_of_adding_the_first_eV": {"r²SCAN+rVV10": -2.85, "rev-vdW-DF2": -2.47, "optB88-vdW": -2.26, "spread": "0.59 eV (21%)"}, "loss_by_H₂": {"equation": "C₆H₆N* + H₂ → aniline + H*", "doubts": ["Some of these results are doubtful; see the notes after them."], "top_eV": {"rev-vdW-DF2": -0.07, "optB88-vdW": 0.04}, "note": "In r²SCAN+rVV10 its top is crossed far faster than this, and the rate is set by the escape of what leaves.", "reaction_energy_with_the_by_product_adsorbed_eV": {"rev-vdW-DF2": -0.86, "optB88-vdW": -0.77}, "reaction_energy_with_the_by_product_in_the_gas_eV": {"r²SCAN+rVV10": 1.84, "rev-vdW-DF2": 1.58, "optB88-vdW": 1.45, "spread": "0.39 eV (21%)"}, "vibrations": "calculated", "log10_rate_per_molecule_per_second": {"r²SCAN+rVV10": [-14.5, -9.3, -6.3], "rev-vdW-DF2": [-10.7, -6.8, -4.2], "optB88-vdW": [-9.2, -5.6, -3.2], "spread": [5.3, 3.7, 3.1]}, "notes_on_the_results": {"doubts": ["The layer is crowded, in that its weakest molecule gains 0.5 eV less than a lone one in r²SCAN+rVV10. Any one molecule's loss can relieve that, so a fast loss may only thin the layer."]}}}, "SiO₂": {"form": "a layer of C₆H₆N from aniline, held by N–Si bonds, in place of some of the face's OH (aniline + OH* → C₆H₆N* + H₂O)", "molecules_in_the_cell": 5, "molecules_per_nm2": 3.4, "height_Å": 3.9, "bonds_to_the_face": {"N–Si": {"mean_Å": 1.7}}, "hydrogen_bonds": {"the face's O–H to its N": {"for_each_molecule": 0.2, "mean_Å": 1.78}, "its N–H to the face's O": {"for_each_molecule": 0.2, "mean_Å": 2.17}}, "share_of_the_face_hidden_from_above": 0.81, "widest_opening_from_above_Å": 3.2, "widest_opening_with_one_missing_Å": 4.3, "energy_of_adding_the_first_eV": {"r²SCAN+rVV10": 0.11, "rev-vdW-DF2": 0.12, "optB88-vdW": -0.07, "HSE06-D3(BJ)": -0.05, "ωB97M-V": 0.0, "spread": "0.19 eV (173%)"}, "notes_on_the_results": {"doubts": ["By r²SCAN+rVV10 this form wouldn't be taken up in 100 s at 100 Pa and then stay for a second, between 100 and 300 °C, so the layer may not form.", "At 200 °C, with the inhibitor at 100 Pa and what it gives off at 0.1 Pa, this layer's free energy is about 0.4 eV a cell above that of a layer of 1 molecule, by r²SCAN+rVV10 and a lone molecule's thermal terms. So it would fill only with more of the inhibitor, or less of that gas."]}}}, "precursor_on_a_full_layer": {"Ru(0001)": {"whole_molecule": {"shortest_distances_Å": {"its H to the face's Ru": 2.79}, "height_of_its_Ru_above_the_undisturbed_layer's_highest_heavy_atom_Å": 2.6, "bader_charge_of_the_bound_molecule_e": -0.05, "binding_energy_eV": {"r²SCAN+rVV10": -0.93, "rev-vdW-DF2": -0.76, "optB88-vdW": -0.97, "spread": "0.21 eV (23%)"}, "vibrations": "estimated", "desorption": {"log10_prefactor_per_second_at_250_C": 16.3, "log10_rate_constant_per_second": {"r²SCAN+rVV10": [6.5, 8.4, 9.6], "rev-vdW-DF2": [8.6, 10.1, 11.1], "optB88-vdW": [6.1, 8.1, 9.4], "spread": [2.5, 2.0, 1.7]}}}, "fastest_reaction_by_r²SCAN+rVV10_at_250_C": {"equation": "RuCp₂ → C₁₀H₉Ru* + H*, by C–H scission", "doubts": ["Some of these results are doubtful; see the notes after them."], "sort": "scission of one of its C–H bonds", "lengths_at_its_top_Å": {"C–H, parting": 1.45}, "barrier_eV": {"r²SCAN+rVV10": 0.42, "rev-vdW-DF2": 0.53, "optB88-vdW": 0.68, "spread": "0.26 eV (62%)"}, "top_eV": {"r²SCAN+rVV10": -0.51, "rev-vdW-DF2": -0.23, "optB88-vdW": -0.29, "spread": "0.28 eV (55%)"}, "reaction_energy_eV": {"r²SCAN+rVV10": -1.33, "rev-vdW-DF2": -0.97, "optB88-vdW": -1.0, "spread": "0.36 eV (27%)"}, "vibrations": "estimated", "log10_prefactor_per_second_at_250_C": 11.9, "notes_on_the_results": {"doubts": ["By r²SCAN+rVV10 at 250 °C its H could return within a second, so its rate holds only if that H is carried off."]}}, "log10_rate_of_the_fastest_reaction_per_site_per_second": {"r²SCAN+rVV10": [4.2, 4.2, 4.0], "rev-vdW-DF2": [3.5, 2.8, 2.3], "optB88-vdW": [3.9, 3.3, 2.7], "spread": [0.7, 1.4, 1.7]}, "other_reactions": [{"equation": "[C₆H₅N]H* + RuCp₂ → [C₆H₅N]Ru(C₅H₅)* + CpH, where the inhibitor's group is in square brackets", "r²SCAN+rVV10": {"top_eV": 1.65, "reaction_energy_with_the_by_product_in_the_gas_eV": -0.04}}]}, "SiO₂": "It wasn't calculated, since this layer isn't shown to stay at any of these temperatures, by any of the methods."}, "precursor_on_a_layer_with_one_molecule_missing": {"Ru(0001)": {"not_searched": ["No further reaction was searched, since in the learned potential the precursor reacts freely with the face itself."], "whole_molecule": {"shortest_distances_Å": {"its C to the face's Ru": 2.15, "its Ru to the face's Ru": 2.56}, "height_of_its_Ru_above_the_undisturbed_layer's_highest_heavy_atom_Å": 0.1, "bader_charge_of_the_bound_molecule_e": -0.45, "binding_energy_eV": {"r²SCAN+rVV10": -2.4, "rev-vdW-DF2": -2.05, "optB88-vdW": -1.96, "spread": "0.44 eV (18%)"}, "vibrations": "estimated", "desorption": {"log10_prefactor_per_second_at_250_C": 17.0, "log10_rate_constant_per_second": {"r²SCAN+rVV10": [-11.2, -5.8, -2.1], "rev-vdW-DF2": [-7.1, -2.4, 0.7], "optB88-vdW": [-6.0, -1.6, 1.4], "spread": [5.2, 4.2, 3.5]}}}, "fastest_reaction_by_r²SCAN+rVV10_at_250_C": {"equation": "RuCp₂ → C₁₀H₉Ru* + H*, by C–H scission", "doubts": ["Some of these results are doubtful; see the notes after them."], "sort": "scission of one of its C–H bonds", "lengths_at_its_top_Å": {"C–H, parting": 1.54}, "barrier_eV": {"r²SCAN+rVV10": 0.8, "rev-vdW-DF2": 0.8, "optB88-vdW": 0.82, "spread": "0.02 eV (2%)"}, "top_eV": {"r²SCAN+rVV10": -1.6, "rev-vdW-DF2": -1.25, "optB88-vdW": -1.14, "spread": "0.46 eV (29%)"}, "reaction_energy_eV": {"r²SCAN+rVV10": -2.16, "rev-vdW-DF2": -1.79, "optB88-vdW": -1.68, "spread": "0.48 eV (22%)"}, "vibrations": "estimated", "log10_prefactor_per_second_at_250_C": 12.1, "notes_on_the_results": {"doubts": ["By r²SCAN+rVV10 at 250 °C its H could return within a second, so its rate holds only if that H is carried off."]}}, "log10_rate_of_the_fastest_reaction_per_site_per_second": {"r²SCAN+rVV10": [3.7, 4.2, 4.1], "rev-vdW-DF2": [3.8, 4.2, 4.1], "optB88-vdW": [3.6, 4.1, 4.1], "spread": [0.2, 0.1, 0.0]}}, "SiO₂": "It wasn't calculated, since this layer isn't shown to stay at any of these temperatures, by any of the methods."}, "comparison": {"about": "These are calculated steps on ideal slabs, and no forecast of whether or where a film grows, even where the methods agree. A rule that we built on such steps called 22 of 50 published cases of selective deposition rightly (44%), where always saying “no selectivity” gets 25. What follows comes from the same states as the rates above. The precursor's uptake is how often an empty site gains it for at least a second. Where the bound molecule stays that long, every collision is assumed to count, less any that a calculated saddle before that state turns back. Otherwise it's the collisions times the chance of its likeliest reaction that leaves its central atom there. It has a range where a product can fall back or carry that atom off, or where the whole molecule, if it ignored its neighbours, would fill most sites but leaves within a second, as the further step that uses that state up takes a second or no time. Where r²SCAN+rVV10 has a by-product leave within that second, its calculated exit is the further step, and gives no range. By our own criterion the inhibitor stays where a lone molecule takes the layer's form within 100 s at 100 Pa, and then can't return to the gas within a second. A form that loses an H to a metal, or an acidic one to a bare metallic nitride's N or a metal's adsorbed O (whose hop to the metal is assumed), stays instead unless it's over 0.2 eV uphill in free energy, with that H adsorbed or gone as H₂ at 0.1 Pa, and always where we lack the H's energy. The layer is then taken to be complete, unless heat removes one of its molecules, or takes one over the top of a scission on a metal (other than a β hydrogen's), within a second, which may only thin it, and the precursor then has no rate. Nor has it where a form that wouldn't last crosses such a top, or loses one of two fragments other than H, sooner than it returns to the gas. Otherwise, where no form stays the surface is taken to be clean, though a few molecules may still break there, and where only another form does, whose layer wasn't calculated, the precursor has no rate. A layer is full by our own cut-off on what a further molecule gains, and a missing molecule's site is as it was before the inhibitor came. Further bonds, cross-links and reactions of a molecule's leftover ligands are left out, and only a few sorts of loss were searched. A form that has given off a by-product is assumed not to return, though on a hydroxylated oxide it might, by taking a neighbouring OH's proton.", "the_inhibitor's_fate": {"Ru(0001)": {"note": "These leave out its decomposition, which has no calculated rate.", "r²SCAN+rVV10": ["stays unless it decomposes", "stays unless it decomposes", "stays unless it decomposes"], "rev-vdW-DF2": ["stays unless it decomposes", "stays unless it decomposes", "stays unless it decomposes"], "optB88-vdW": ["stays unless it decomposes", "stays unless it decomposes", "stays unless it decomposes"]}, "SiO₂": {"r²SCAN+rVV10": ["reacts too slowly to stay", "reacts too slowly to stay", "reacts too slowly to stay"], "rev-vdW-DF2": ["reacts too slowly to stay", "reacts too slowly to stay", "reacts too slowly to stay"], "optB88-vdW": ["reacts too slowly to stay", "reacts too slowly to stay", "reacts too slowly to stay"], "HSE06-D3(BJ)": ["reacts too slowly to stay", "reacts too slowly to stay", "reacts too slowly to stay"], "ωB97M-V": ["reacts too slowly to stay", "reacts too slowly to stay", "reacts too slowly to stay"]}}, "log10_of_the_precursor's_uptake_on_Ru(0001)_over_that_on_SiO₂": {"without the inhibitor": {"r²SCAN+rVV10": ["12.3 to 17.2", 14.6, 12.2], "rev-vdW-DF2": ["13.1 to 17.4", 14.6, 12.2], "optB88-vdW": ["8.4 to 13.1", 11.6, 9.7], "spread": [4.7, 3.0, 2.5]}}, "at_250_C": {"the inhibitor": "By r²SCAN+rVV10, on Ru(0001) the inhibitor stays unless it decomposes, and on SiO₂ it reacts too slowly to stay. On Ru(0001) one more molecule would still lower the free energy, by about 0.2 eV, so a real layer may be denser, and may block better. On Ru(0001) no rate is given for the layer's loss by heat. On SiO₂ the inhibitor would react in about 10^4.9 s, so a longer dose or a slightly lower barrier would leave some of it. On SiO₂ the inhibitor's own barrier is rough, as its top is no saddle. The film's own surface is like Ru(0001), so in this model further doses of the inhibitor would fare on the film as they do there.", "without the inhibitor": "By r²SCAN+rVV10, on Ru(0001) the precursor binds by 2.7 eV and stays, and is assumed to be taken up at every collision, which is an upper limit, as any barrier on its way in is left out. On Ru(0001) its bound state already has a bond far longer than in the gas, and so is partly reacted. On SiO₂ the precursor is taken up by reacting (O–H* + RuCp₂ → O–Ru(C₅H₅)* + CpH), at under 10^-10 s⁻¹. Its calculated uptake is at least tenfold faster on Ru(0001) by all 3 methods."}}}